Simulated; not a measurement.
{"formula": "La2RhCu3As4", "space_group": "P-4m2", "property": "Bader charges", "method": {"name": "r²SCAN, with Bader's analysis of the density", "program": "our DFT code", "known_error": "In our tests on over 100 crystals, our DFT code's and VASP's mean charges of an element differed by 0.01 e in the median, and by about 0.3 e at most, in perchlorates, where our DFT code's match a calculation with all the electrons."}, "notes": ["Sites are numbered by element in the order of the structure's list, and are given only where an element's atoms differ by 0.05 e or more.", "A Bader charge is not an oxidation state: in a salt it's usually smaller, and in an alloy it also counts how the atoms share the space.", "Our own script averages the atoms' charges, and gives any maximum of the density on a bond between two like atoms of a non-metal or metalloid to those atoms.", "Electrons between the atoms, as in an electride, count as an atom's unless the density has a maximum there."], "structure": {"cell": {"a": 4.367, "c": 9.673}, "sites": [["La", "2g", 0, 0.5, 0.2474], ["Rh", "1a", 0, 0, 0], ["Cu", "1b", 0.5, 0.5, 0], ["Cu", "2g", 0, 0.5, 0.6206], ["As", "1c", 0.5, 0.5, 0.5], ["As", "1d", 0, 0, 0.5], ["As", "2g", 0, 0.5, 0.8705]], "relaxed_in": "r²SCAN", "starting_structure": "a calculated one from the Alexandria database"}, "values": {"mean_charges_e": {"La": 1.59, "Rh": -0.56, "Cu": 0.05, "As": -0.69}, "charges_of_unlike_sites_e": {"Cu1": 0.12, "Cu2": 0.01, "As1": -0.65, "As2": -0.64, "As3": -0.74}, "mean_basin_volumes_Å3": {"La": 21.3, "Rh": 18.9, "Cu": 13.4, "As": 20.7}}, "ground_state": {"method": "r²SCAN", "program": "our DFT code", "energy_above_hull_meV_per_atom": 120, "magnetic_order": "none"}, "run_times": {"this_property": ["Our DFT code, r²SCAN single point with Bader charges (10 atoms, 486 k-points): 63 s on 4 vCPUs (Intel Xeon)."]}}